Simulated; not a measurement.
{"material": "amorphous Si₅₅Zr₂₅Ti₂₀ oxide", "nominal_atomic_percent": {"O": 66.67, "Si": 18.33, "Ti": 6.67, "Zr": 8.33}, "how_its_cells_were_made": "The learned potential PET-MAD-S 1.6 cooled 6 melts of about 100 atoms (starting temperature 3800 to 4300 K) at 84 to 94 K/ps, with its pressure corrected to DFT's, to 45% of their starting temperature, and then to 300 K in a few ps. VASP, in r²SCAN+rVV10 without spin, then relaxed each glass's atoms and volume at 0 K. Springs kept the hot anions from pairing. So fast a quench leaves more disorder than a real glass has, and the composition may really crystallise or unmix.", "cell": "Number 6 of 6. One cell's values scatter about the glass's.", "atoms_in_the_cell": {"O": 68, "Si": 19, "Ti": 7, "Zr": 8}, "structure": {"method": "A learned potential's quench, last relaxed in r²SCAN+rVV10 by our DFT code.", "cubic_cell_side_angstrom": 11.153, "positions_angstrom": {"O": [[8.01, 2.51, 8.48], [6.25, 6.87, 7.74], [11.1, 8.55, 3.53], [6.87, 9.55, 10.8], [4.55, 10.73, 3.42], [3.35, 7.04, 7.99], [2.14, 0.39, 3.74], [5.26, 7.49, 10.22], [7.29, 8.83, 6.08], [1.07, 7.28, 6.04], [9.93, 10.15, 9.26], [2.05, 2.08, 10.64], [3.52, 4.79, 10.28], [8.88, 7.1, 3.76], [2.72, 3.05, 4.02], [8.18, 6.01, 0.38], [6.7, 10.83, 4.79], [0.85, 8.86, 8.28], [9.78, 2.97, 5.65], [10.37, 5.74, 1.88], [10.02, 9.6, 6.62], [8.1, 1.96, 3.75], [10.48, 0.54, 4.73], [11.15, 0.99, 7.94], [8.62, 0.77, 6.63], [7.32, 0.98, 10.46], [4.27, 4.85, 5.47], [5.99, 7.07, 5.12], [4.18, 5.07, 2.88], [5.03, 7.96, 3.01], [11.1, 5.74, 7.93], [6.81, 0.11, 1.68], [9.16, 10.7, 0.52], [8.25, 4.59, 4.26], [10.54, 6.57, 10.49], [3.86, 1.31, 6.15], [6.25, 4.9, 9.95], [1.57, 4.64, 6.2], [3.65, 3.23, 1.44], [2.7, 9.08, 2.6], [6.2, 0.77, 7.55], [3.4, 6.89, 1.16], [8.76, 9.64, 3.43], [1.42, 6.33, 3.41], [1.31, 1.73, 5.8], [7.16, 2.83, 6.02], [8.24, 3.48, 10.9], [2.82, 0.24, 1.27], [4.79, 9.9, 9.21], [4.41, 9.71, 6.4], [4.32, 3.96, 7.93], [9.53, 8.07, 1.38], [2.55, 10.78, 7.62], [10.5, 5.62, 5.26], [3.93, 1.31, 9.05], [5.25, 2.61, 3.48], [0.22, 3.89, 3.35], [1.9, 9.6, 5.35], [0.67, 0.03, 10.79], [9.84, 1.54, 10.18], [8.73, 5.33, 9.07], [8.29, 6.33, 6.21], [0.61, 1.6, 1.8], [4.48, 9.29, 0.71], [9.53, 7.77, 8.38], [1.53, 4.85, 1.25], [3.39, 7.59, 4.98], [2.08, 2.84, 8.17]], "Si": [[9.0, 5.91, 4.83], [9.58, 8.34, 2.97], [7.42, 1.74, 7.2], [8.32, 3.1, 4.88], [1.58, 1.08, 0.65], [7.01, 7.25, 6.42], [7.78, 4.95, 10.34], [9.66, 6.59, 0.71], [3.97, 8.22, 1.82], [8.34, 2.15, 10.02], [7.53, 10.87, 0.31], [10.17, 11.14, 10.49], [10.42, 9.1, 8.12], [3.96, 3.43, 3.01], [5.36, 9.05, 10.49], [0.48, 5.79, 6.4], [3.08, 10.7, 2.72], [0.6, 5.22, 2.52], [9.99, 6.33, 8.96]], "Ti": [[4.45, 6.23, 4.41], [3.5, 3.16, 9.29], [2.47, 0.25, 5.68], [4.6, 11.15, 7.89], [1.5, 7.99, 4.26], [10.45, 1.41, 6.31], [3.26, 5.05, 0.95]], "Zr": [[5.44, 9.18, 4.79], [6.38, 1.0, 3.33], [1.66, 0.96, 8.89], [0.72, 2.06, 3.72], [8.69, 10.26, 5.32], [2.49, 8.53, 7.13], [4.88, 6.06, 8.92], [3.06, 3.39, 6.22]]}}, "density": {"method": "The volume that VASP's r²SCAN+rVV10 gave after the learned potential's quench.", "known_error": "It was 4% from the measured density (root mean square) in 45 oxide glasses and dense films.", "g_per_cm3": 3.22}, "thermal_conductivity": {"method": "Calculated by the harmonic theory of Allen and Feldman, in r²SCAN+rVV10 without spin, by our plane-wave PAW DFT code. That relaxed the cell's atoms again at its volume, to 0.003 eV/Å, and found its force constants by perturbation theory, at 500 eV and Γ. They were interpolated to 4×4×4 wavevectors, with the long-ranged forces of the Born charges. A mode's diffusivity sums its couplings to the others by the heat flux, and we gave that sum's delta function a Gaussian's standard deviation of 1.3 meV, which is four spacings of the lower half of the modes. The modes have Bose–Einstein statistics, and the structure is frozen at every temperature. Anharmonicity, the long free paths of sound waves, any electrons' heat and a film's interfaces are left out.", "known_error": "It usually reads low, and it failed its check on films. For about 55 bulk oxide glasses at room temperature, it gave a median 0.8 of the measured value, and 0.65 to 1.1 for eight in ten. About a quarter of those were measured as diffusivities, which we multiplied by our own heat capacities. For 19 oxide and nitride films the median was 0.8 too, but that range was 0.5 to 1.6, and it predicted the changes between one laboratory's films no better than assuming none. In–Zn and In–Ga–Zn oxides read 0.45 to 0.75, and no oxide of Hf or Zr could be checked. Other temperatures are nearly unchecked, and the cold values can be much lower still, as Si₃N₄'s was at 100 K.", "at_300_k_w_per_m_k": 0.817, "along_x_y_and_z_at_300_k_w_per_m_k": [0.718, 0.879, 0.854], "by_temperature_w_per_m_k": {"100 K": 0.418, "150 K": 0.573, "200 K": 0.681, "250 K": 0.759, "300 K": 0.817, "400 K": 0.897, "500 K": 0.946, "600 K": 0.978}}, "dielectric_response": {"method": "Perturbation theory in r²SCAN+rVV10 by our DFT code, on a shifted 2×2×2 mesh, with the ions' part from the harmonic modes at Γ. One soft mode can dominate that part in a cell.", "known_error": "These weren't themselves checked against measurements. In 356 oxide cells both constants were a median 2% above those of a method in VASP, whose static constant erred by about 25% against measured oxides. That one was 1.6 to 1.8 times too high for five of nine films with much La or Zr, and only 0.4 to 0.6 of the four highest measured constants, those of Nb₂O₅, SrTa₂O₆, LaLuO₃ and a bismuth borate.", "electronic_dielectric_constant": 3.15, "static_dielectric_constant": 10.2, "mean_born_charges_e": {"O": -2.0, "Si": 3.56, "Ti": 4.42, "Zr": 4.72}}, "run_times": ["r²SCAN+rVV10 relaxation, perturbation theory with a field and Allen–Feldman sums in our DFT code (102 atoms): 537 s on 16 vCPUs (AMD EPYC)."]}